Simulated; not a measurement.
{"formula": "K2NaEuCl6", "space_group": "R-3m", "property": "refractive index and optical absorption", "method": {"name": "r²SCAN+rVV10 by independent particles, moved to HSE06's gap, without excitons, local fields, phonons or spin–orbit coupling", "program": "dft", "known_error": "We have no test on magnets, and in our tests on 54 other crystals with direct gaps over 1.2 eV, it missed the refractive index measured below the gap by 3% on average."}, "notes": ["Spin–orbit coupling, which is left out, splits a partly filled f shell, and may change the gap and this spectrum markedly.", "The onsets share the error of HSE06's gap. We have no test on trivalent europium, whose empty 4f level may set the gap, and in our tests on three chalcogenides of divalent europium, whose gaps start from 4f levels, HSE06 was 1 to 1.5 eV narrower than the measured gap.", "Coordinates of k are in the reciprocal axes of the conventional cell.", "The remaining notes are on the crystal's structure and ground state.", "r²SCAN puts Eu's filled 4f levels too high, which narrows the gap of a compound of divalent Eu or closes it, and its volume can be 5% too small. It also binds trivalent Eu too weakly, by about 0.6 eV for each Eu atom beyond its usual error, in our test against measurement.", "Beside the open 4f shell of trivalent Ce, Eu or Yb, the gap in r²SCAN+rVV10 usually opens at the 4f levels, and was 4 to 8 times too narrow in our tests on five oxides.", "r²SCAN+rVV10 can choose the wrong magnetic order, or give one to a crystal that really has none."], "caution": "Some of these results are doubtful; see the notes after them.", "values": {"refractive_index_at_long_wavelengths": 1.61, "electronic_permittivity": 2.59, "refractive_index_at_589_nm": 1.65, "refractive_index_at_589_nm_by_polarisation": {"across c": 1.65, "along c": 1.66}, "birefringence_at_long_wavelengths": 0.003, "birefringence_at_589_nm": 0.011, "abbe_number": null, "onset_of_direct_absorption_at_1_per_μm_eV": 2.69, "onset_above_band_gap_eV": 0.13, "onset_of_direct_absorption_at_10_per_μm_eV": 7.76, "direct_absorption_at_589_nm_per_μm": 0, "efficiency_of_an_ideal_solar_cell_0.5_μm_thick_by_direct_absorption_percent": 8.4}, "structure": {"cell": {"a": 7.522, "c": 18.358}, "sites": [["K", "6c", 0, 0, 0.2307], ["Na", "3a", 0, 0, 0], ["Eu", "3b", 0, 0, 0.5], ["Cl", "18h", 0.1635, 0.8365, 0.0868]], "relaxed_in": "r²SCAN+rVV10", "starting_structure": "a calculated one from the Materials Project"}, "ground_state": {"method": "r²SCAN+rVV10", "program": "dft", "energy_above_hull_meV_per_atom": 90, "magnetic_order": "ferromagnetic", "kind_of_order_is_decided_in_this_method": false}, "notes_on_the_results": {"notes": ["Every transition is moved up by 2.13 eV, which makes the least direct gap 2.65 eV, as in HSE06. The band gap in HSE06 is 2.56 eV, and without phonons nothing is absorbed between the two.", "The transition across r²SCAN+rVV10's least direct gap, at the zone-boundary point k = (0, 0, 1.5), is forbidden or nearly so: its Kane energy 2|p|²/m is under 0.01 eV. No transition at that point up to 3.0 eV higher has a mean Kane energy of 1 eV.", "The polarisations' onsets lie close together: their spread, from where one reaches 1 per μm to where all do, is 0.06 eV.", "Up to 10 eV, the mean ε₂, smoothed by 0.1 eV, has peaks of 0.57 at 2.9 eV, 0.42 at 3.7 eV, 0.46 at 4.4 eV and 2.8 at 9.2 eV.", "The mean index rises by 0.0683 from 656 to 486 nm, for an Abbe number of 9.6, which doesn't count, since the crystal absorbs at or near those wavelengths.", "Sunlight (AM1.5G) offers 5.5 mA/cm² above the band gap of 2.56 eV, of which a film 500 nm thick on a mirror, with no reflection at its front, absorbs 4.0 by direct transitions. With only the radiative loss of a perfect absorber with that gap, a film's efficiency would be 8.4%. That is as uncertain as the absorption near the edge.", "The shift exceeds the gap that it corrects, so the strength of the absorption near the edge is uncertain. Where that absorption is strong, the index is uncertain too, even at long wavelengths. In a magnet one shift for all transitions is crude, and those within an ion's own shell, which colour many such crystals, are missing. r²SCAN+rVV10 misplaces the f levels of Eu, so the transitions from or to them are unreliable.", "The remaining notes are on the crystal's structure and ground state.", "The crystal's relaxation began in space group Fm-3m with 10 atoms in the primitive cell, and didn't keep that symmetry.", "Its Eu has a moment of about 6 μB, which marks it as trivalent, or nearly so. The real trivalent ion has no moment in its ground state, since its orbital moment, which is left out here, cancels its spin. r²SCAN+rVV10 also puts its one empty majority-spin 4f level at or just above the Fermi level, which closes any real gap or makes it far too narrow.", "The magnetic order is undecided, since the lowest states are too close to rank with confidence. The spins lie 7.5 Å or more apart and hardly couple, so they would be paramagnetic at all but the lowest temperatures."]}, "run_times": {"this_property": ["HSE06 single point with band energies (10 atoms, 3×3×3 k-mesh, bands at 3 k-points, spin-polarised): 30 s on 16 vCPUs (Intel Xeon).", "r²SCAN+rVV10 single point with independent-particle optics (10 atoms, 5×5×5 k-mesh, 111 bands, k·p interpolation between the k-points, spin-polarised): 93 s on 4 vCPUs (Intel Xeon).", "r²SCAN+rVV10 single point with independent-particle optics (10 atoms, 5×5×5 k-mesh, 1 k-point for the optics, 29 empty bands, spin-polarised): 1.7 min on 4 vCPUs (Intel Xeon).", "Together these used 21 vCPU-minutes."]}}